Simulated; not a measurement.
{"formula": "AgPaVS4", "space_group": "Imma", "property": "electric field gradients and quadrupole couplings", "method": {"name": "r²SCAN", "program": "dft", "known_error": "In our tests on 74 crystals, none a known magnet or with a U, 83 quadrupole couplings lay typically 10% from the measured ones, but small ones can be far off, and in four salts with nearly degenerate d orbitals Fe's Mössbauer splittings were mostly 1.6 to 3 times too large."}, "notes": ["The gradients are for atoms at rest. Vzz is the tensor's principal value of largest size. A coupling is the size of eQVzz/h, for the isotope's tabulated quadrupole moment Q (Stone, IAEA, INDC(NDS)-0833, 2021). A site's number counts its element's sites in the structure's order.", "Spin–orbit coupling is left out, which can move the gradients at and beside Pa. In our tests it moved some heavy elements' by next to nothing, and Bi's in Bi₂Se₃ by over half.", "The remaining notes are on the crystal's structure and ground state.", "Few compounds of Pa have been made, so a missing competing phase is likelier than usual.", "With spin–orbit coupling a gap in r²SCAN is usually too narrow, so it needn't be nearer the real one than the gap without.", "r²SCAN can choose the wrong magnetic order, or give one to a crystal that really has none."], "caution": "Some of these results are doubtful; see the notes after them.", "values": {"sites": {"Ag": {"Vzz_1e21_V_per_m2": -8.52, "asymmetry": 0.02}, "Pa": {"Vzz_1e21_V_per_m2": null}, "V": {"Vzz_1e21_V_per_m2": -1.47, "asymmetry": 0.98, "isotope": "51V", "quadrupole_coupling_size_MHz": 1.85, "highest_NQR_line_MHz": 0.356}, "S1": {"Vzz_1e21_V_per_m2": -4.63, "asymmetry": 0.92, "isotope": "33S", "quadrupole_coupling_size_MHz": 7.77, "highest_NQR_line_MHz": 4.4}, "S2": {"Vzz_1e21_V_per_m2": 2.65, "asymmetry": 0.88, "isotope": "33S", "quadrupole_coupling_size_MHz": 4.45, "highest_NQR_line_MHz": 2.49}}}, "structure": {"cell": {"a": 7.444, "b": 8.148, "c": 10.048}, "sites": [["Ag", "4e", 0, 0.25, 0.6743], ["Pa", "4a", 0, 0, 0], ["V", "4c", 0.25, 0.25, 0.25], ["S", "8h", 0, 0.044, 0.2586], ["S", "8i", 0.2355, 0.25, 0.0009]], "relaxed_in": "r²SCAN", "starting_structure": "a calculated one from the Alexandria database"}, "ground_state": {"method": "r²SCAN", "program": "dft", "energy_above_hull_meV_per_atom": 0, "magnetic_order": "antiferromagnetic"}, "notes_on_the_results": {"notes": ["In 10²¹ V/m², Vzz comes out as −27.9 (asymmetry 0.73) at Pa. That isn't given as a value, since the f shell may be partly filled, and this calculation can't be relied on for which of its orbitals are filled.", "By Löwdin's projections, V's d orbitals hold 3.73 electrons, and dxy + dx²−y² − (dxz + dyz)/2 − dz² is −0.06, with z along the axis of Vzz. These counts move charge from anions to cations, so they compare only between sites with like neighbours, and to about 0.03 electron. A positive imbalance makes Vzz more positive, but uneven p orbitals, which aren't counted, often outweigh it.", "The gradients are those of the magnetic state, whose order, uneven filling of the orbitals or slight distortion can give a site a gradient or an asymmetry that the structure's symmetry forbids. Where it makes a site's atoms differ, the largest is given. Vzz runs from −2.51 to +2.65 at S2. An NQR line leaves out the hyperfine field of that order, which would split it.", "Where the asymmetry is near 1, Vzz's sign and axis say little.", "The remaining notes are on the crystal's structure and ground state.", "In its magnetic order, a distortion shifts atoms by up to 0.03 Å, which is averaged out in the structure that is given.", "The ground state's band edges weren't searched for again with spin–orbit coupling, so its gap with that may be too wide.", "Without a U, the gap in r²SCAN of a compound with moments on an open d shell can be several times too narrow."]}, "run_times": {"this_property": ["r²SCAN single point with electric field gradients (56 atoms, 32 k-points, spin-polarised): 3.2 min on 16 vCPUs (Intel Xeon).", "r²SCAN single point (56 atoms, 32 k-points, spin-polarised): 3.4 min on 16 vCPUs (Intel Xeon).", "Together these used 1.8 vCPU-hours."]}}